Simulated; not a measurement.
{"formula": "PaPu2Zn6", "space_group": "R-3m", "property": "orbital make-up of the electronic states", "method": {"name": "r²SCAN, with Löwdin's projections of the states", "program": "our DFT code", "known_error": "In our tests on 61 crystals, our DFT code and VASP agreed within 0.05 eV on a centre and 1 point on a share nine times in ten, but another choice of orbitals often changes a share by 10 to 60% of itself, and typically moves a centre by 0.1 eV, or by 0.3 for an early metal's d and 0.7 for a metal's p."}, "notes": ["Our DFT code projects the states on free atoms' orbitals, made orthogonal by Löwdin's method, and our own script averages over energy, so counts and shares are approximate.", "A shell's centre is the mean energy of the middle 80% of its filled states, over all its element's atoms, and its marks are the means around their 10% and 90% points. Its count includes its share of the bonds, so a formally empty shell has one too.", "In our tests against measurement (in arXiv:1505.05245 and arXiv:2007.11150), r²SCAN put the d states of Zn and Cd 1.6 to 3.2 eV too high.", "Energies are from the Fermi level, and states are counted down to −12 eV, or −17 for Pa 6d, Pu 6d and Zn 3d. A shell may have gaps between its marks, so its centre is a mean and needn't be a level. Weight in a distant band can pull a mark far out, and the centre too.", "In reality the 5f states of Pa and Pu are much changed by spin–orbit coupling and by correlation, which are left out, so their figures are only a rough guide.", "Densities of states are of both spins, and are converged to about 5%, except beside narrow peaks and in dips. Those at the Fermi level are averaged over about 0.1 eV, so beside a steep edge they take in its tail.", "The rest of the states lies in shells that aren't named, such as most elements' outer s, or in no orbital, as between the atoms. Most metals' empty p shells aren't projected on, so their neighbours' counts and shares take in part of that weight.", "The d shells of Pa and Pu are wide enough to take in part of the neighbours' states, so their weight in the filled states and at the Fermi level can be too high.", "The remaining notes are on the crystal's structure and ground state.", "Few compounds of Pa have been made, so a missing competing phase is likelier than usual.", "A partly filled 5f shell has several states in r²SCAN, and a calculation can end in one that is up to 0.1 eV per atom above the lowest, with another gap and another ranking of the magnetic orders. In our tests, r²SCAN's volumes for metals with moments on uranium, plutonium or americium ran from 6% too small to 15% too large.", "DFT can miss strong correlation in the 5f bands of protactinium and plutonium, so the real states at the Fermi level may be quite different.", "r²SCAN can give a metal moments that are too large, or that the real one lacks, and can choose the wrong order."], "caution": "The crystal's structure or ground state is in some doubt; see the notes after the results.", "values": {"filled_shells": {"Pa 6d": {"electrons_per_atom": 3.9, "centre_eV": -2.72, "lower_mark_eV": -6.1, "upper_mark_eV": -0.7}, "Pa 5f": {"electrons_per_atom": 1.9, "centre_eV": -1.0, "lower_mark_eV": -2.8, "upper_mark_eV": -0.3}, "Pu 6d": {"electrons_per_atom": 3.5, "centre_eV": -2.73, "lower_mark_eV": -6.3, "upper_mark_eV": -0.7}, "Pu 5f": {"electrons_per_atom": 5.5, "centre_eV": -1.2, "lower_mark_eV": -1.9, "upper_mark_eV": -0.6}, "Zn 3d": {"electrons_per_atom": 9.9, "centre_eV": -7.5, "lower_mark_eV": -7.8, "upper_mark_eV": -7.1}}, "states_at_the_fermi_level_per_eV_per_atom": 0.41, "mean_states_per_eV_per_atom_in_ranges_from_the_fermi_level": {"−1.5 to 0 eV": 1.07, "−0.3 to 0 eV": 0.41, "0 to 0.3 eV": 0.6, "0 to 1.5 eV": 1.23}, "shares_at_the_fermi_level_percent": {"Pu 5f": 34, "Pa 5f": 18, "Pu 6d": 16, "Pa 6d": 11, "Zn 3d": 1, "the rest": 19}, "states_at_the_fermi_level_per_eV_per_atom_of_its_element": {"Pa 6d": 0.41, "Pa 5f": 0.65, "Pu 6d": 0.3, "Pu 5f": 0.63, "Zn 3d": 0.007}}, "structure": {"cell": {"a": 8.141, "c": 8.727}, "sites": [["Pa", "3a", 0, 0, 0], ["Pu", "6c", 0, 0, 0.3249], ["Zn", "18g", 0.3303, 0, 0.5]], "relaxed_in": "r²SCAN", "starting_structure": "a calculated one from the Alexandria database"}, "ground_state": {"method": "r²SCAN", "program": "our DFT code", "energy_above_hull_meV_per_atom": 0, "magnetic_order": "ferromagnetic"}, "notes_on_the_results": {"notes": ["Within 1.5 eV of the Fermi level the density of states, per eV and atom and averaged over about 0.1 eV, is highest (2.23) at −1.00 eV. It stays above half of that from −1.38 to −0.68 eV. Within 1.5 eV of the Fermi level it is lowest (0.38) at −0.10 eV.", "The remaining notes are on the crystal's structure and ground state.", "The ground state's moments on protactinium and plutonium are the spins alone, without the orbital moments that spin–orbit coupling brings. The real moments on protactinium and plutonium, and their order, may be quite different, and in many such metals they vanish.", "Spin–orbit coupling takes the ground state's density of states at the Fermi level from 0.41 to 0.49 per eV per atom."]}, "run_times": {"this_property": ["Our DFT code, r²SCAN single point with density of states (9 atoms, 7×7×7 k-mesh, 12×12×12 k-mesh for the density of states, spin-polarised): 41 s on 16 vCPUs (Intel Xeon)."]}}